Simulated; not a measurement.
{"formula": "La6ZnIn2", "space_group": "P-62m", "property": "magnetic moments under pressure", "method": {"name": "r²SCAN, from cells of slightly less and more volume with the shape and atoms relaxed, at 0 K", "program": "dft", "known_error": "In our tests of r²SCAN on three strongly magnetic metals, the net moment's fall with pressure was within 12% of the measured one in two of them, but three times too small in YFe₂, and in 29 crystals whose d ln m/d ln V was 1 or more, another meta-GGA found no magnetic order in half, and typically differed by a factor of two in the rest."}, "caution": "The crystal's structure or ground state is in some doubt; see the notes after the results.", "values": {"log_moment_slope_with_log_volume": 1.86, "hydrostatic_bulk_modulus_GPa": 34.5}, "structure": {"cell": {"a": 9.274, "c": 3.93}, "sites": [["La", "3f", 0.399, 0, 0], ["La", "3g", 0.7378, 0, 0.5], ["Zn", "1a", 0, 0, 0], ["In", "2d", "1/3", "2/3", 0.5]], "relaxed_in": "r²SCAN", "starting_structure": "a calculated one from the Alexandria database"}, "ground_state": {"method": "r²SCAN", "program": "dft", "energy_above_hull_meV_per_atom": 42, "magnetic_order": "ferrimagnetic", "kind_of_order_is_decided_in_this_method": false}, "notes_on_the_results": {"notes": ["With 2% less and more volume (steps of 0.02 in ln V), and the shape and atoms relaxed, in the same magnetic order, the pressure changes by +0.71 and −0.67 GPa, which is a bulk modulus of 34.5 GPa. Each 1% of volume changes a by 0.22% and c by 0.56%.", "The integral of the spin density's size, which is 0.24 μB per atom, changes by −3.47% when squeezed and by +3.97% when stretched, so d ln m/d ln V is 1.86. The net moment changes by −0.053 and +0.077 μB per formula unit.", "The remaining notes are on the crystal's structure and ground state.", "Started from a learned potential's guess instead, DFT relaxes the crystal into another form, with space group P-62m and 33.12 Å³ per atom, which is 11 meV per atom lower, and which the energy above the hull doesn't count.", "The magnetic order is undecided, since the lowest states are too close to rank with confidence. DFT often gives a metal weak moments that the real one lacks, so this one's may not be real."]}, "run_times": {"this_property": ["r²SCAN relaxation in a fixed cell, 8 runs (9 atoms, 320 k-points, spin-polarised): from 98 s (3 steps) to 3.2 min (2 steps) on 16 vCPUs, summing to 17 min."]}}